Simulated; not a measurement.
{"formula": "EuDyCuS3", "space_group": "Pnma", "property": "band gap", "method": {"name": "HSE06, without phonons or spin–orbit coupling", "program": "our DFT code", "known_error": "In our tests on three rock-salt chalcogenides of divalent europium, HSE06's gap was 1 to 1.5 eV narrower than the measured one, and we have no test on its other compounds."}, "notes": ["With divalent europium this gap depends on the code: VASP's is usually about 0.3 eV narrower than our DFT code's.", "Real 4f levels can lie within the gap, and absorb light below it.", "HSE06 with spin–orbit coupling isn't set up here for magnets.", "The remaining notes are on the crystal's structure and ground state.", "Dy is calculated as trivalent, with its 4f electrons held in the core, so their moment and levels are left out. Its PAW file is pslibrary's, regenerated with an added f projector that was set by agreement with VASP.", "r²SCAN can make the volume of a compound of divalent Eu 5% too small.", "r²SCAN puts europium's filled 4f states too high, so the real gap may be much wider than r²SCAN's.", "r²SCAN can choose the wrong magnetic order, or give one to a crystal that really has none."], "caution": "The crystal's structure or ground state is in some doubt; see the notes after the results.", "values": {"band_gap_eV": 1.51, "gap_type": "direct", "valence_top_at": "Γ", "conduction_bottom_at": "Γ", "least_direct_gap_eV": 1.51, "band_gap_with_spin_orbit_eV": null}, "structure": {"cell": {"a": 10.229, "b": 3.897, "c": 12.779}, "sites": [["Eu", "4c", 0.2202, 0.25, 0.0005], ["Dy", "4c", 0.4802, 0.25, 0.7596], ["Cu", "4c", 0.2684, 0.25, 0.275], ["S", "4c", 0.0975, 0.25, 0.3933], ["S", "4c", 0.2351, 0.25, 0.6708], ["S", "4c", 0.4511, 0.25, 0.3826]], "relaxed_in": "r²SCAN", "starting_structure": "a calculated one from the Materials Project"}, "ground_state": {"method": "r²SCAN", "program": "our DFT code", "energy_above_hull_meV_per_atom": 0, "band_gap_eV": 0.16, "magnetic_order_without_the_4f_moments_of_Dy": "antiferromagnetic", "kind_of_order_is_decided_in_this_method": false}, "notes_on_the_results": {"notes": ["The remaining notes are on the crystal's structure and ground state.", "The magnetic order is undecided, since the lowest states are too close to rank with confidence."]}, "run_times": {"this_property": ["Our DFT code, HSE06 single point with band energies (24 atoms, 12 k-points, bands at 5 k-points, spin-polarised): 16 min on 16 vCPUs (AMD EPYC)."]}}